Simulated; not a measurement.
{"fragment": "RuCp2", "formula": "RuC10H10", "covered_by": "NH*, 15 in the cell, or 8.9 a nm²", "abbreviations": {"Cp": "cyclopentadienyl, C5H5"}, "face": "Ru(10-15)", "about": "Part of a network of reactions for the thermal atomic layer deposition of Ru on itself. The slab was cut from the crystal at rev-vdW-DF2's lattice (a = 2.711, c = 4.276 Å), and is 7.2 Å thick, with its lowest 50% of atoms held. It has narrow (0001) terraces, between steps of both close-packed sorts. In rev-vdW-DF2's tests of this slab with Cl, CO and an adatom, a finer k-mesh than the energies' moved an energy of adsorption by up to 0.01 eV (0.6%), a wider cell (where the site was the same) by 0.01 eV (0.6%), and more held layers by 0.13 eV (7.0%), where the percentages are of those energies' mean size.", "method": "Plane-wave PAW DFT in our DFT code. rev-vdW-DF2 made the structures and vibrations, from starts that learned potentials proposed, and r²SCAN+rVV10, optB88-vdW and RPBE are single points on those structures. optB88-vdW is close kin to rev-vdW-DF2, so their agreement shows little. RPBE has no dispersion, so it binds large fragments too weakly, to the slab and to each other. A star marks what is adsorbed. Energies are electronic, with no zero-point energy unless they say so. PET-MAD ran with D3 dispersion. The slab is Ru100, with its lowest 50 atoms held, in a cell of 1.69 nm² by 27.5 Å, with a dipole correction. Its k-mesh is 2×2 shifted for structures and 2×2 shifted for energies, which are extrapolated from a Gaussian smearing of 0.2 eV. Each energy had a search for lower electronic states. rev-vdW-DF2's also tested for a magnet, and the other methods have spin only where it found one. In a bond or a structure the slab's atoms are marked (s) and the layer's (l), and z is from the slab's highest atom under the layer alone. Atoms count as bonded within 1.22 times the sum of their covalent radii plus 0.1 Å, and hollows of different stacking aren't told apart. Wavenumbers are with the slab held still, so by the reduced mass the stretch of a bond to one of its atoms is too low, by up to about half where that atom is much the lighter. The layer is held still too, so the stretch of a heavy atom's bond to one of its light atoms can be several times too low. The layer's copies are spectators, and whatever the equation names is added to them. Every structure has that same count, which stay whole on the slab but are arranged anew, and its energy is taken against the layer alone, as its own search arranged it, which needn't be the lowest way. What is added can squeeze the spectators into the rest of a small cell, which can cost more than on a wide face at this coverage. Only a metal atom that is added, bare or in a complex, may bond to spectators, and not if one of its ligands is their like. Any other bond to one counts as another species, and so as another step. Whether such a layer would form, or last at a process's temperature, isn't tested here.", "the_layer_alone_in_rev-vdW-DF2": {"copies_by_their_bonds": {"N to 3 Ru": 11, "N to 2 Ru": 2, "N to 4 Ru": 2}}, "known_errors": ["Against 9 binding energies of H, O and small molecules on Ru, Rh and Ir, derived from measurements, the mean absolute error was 0.33 eV (29% of the mean size) in rev-vdW-DF2, 0.49 (43%) in r²SCAN+rVV10, 0.33 (29%) in optB88-vdW and 0.29 (25%) in RPBE. In rev-vdW-DF2, all of them were too strong. RPBE's error is mostly that of NH₃ and two alkanes, which it binds too weakly or not at all. In rev-vdW-DF2, 7 differences between them of over 0.2 eV (0.61 on average) were 25% off, and 100% had the right sign. So rev-vdW-DF2 missed our pass mark (0.2 eV and 25%, with differences under 50% off and 85% right in sign). Trends between faces are barely tested. No measured case had a halogen, a precursor or a large ligand, or was on Mo or a compound.", "In all 26 whole reactions that were checked against tabulated enthalpies (of metal halides, carbonyls and RuO₄), all four methods put the way from the gaseous precursor to the film too far uphill, by a mean 1.6 to 1.9 eV a molecule (47% to 57% of the mean size). Their spread doesn't show this error, and how it's shared among the steps is unknown.", "That check is of clean faces. Among spectators only two values were checked, water's binding among O on Ru and CO's barrier to burning among O on Rh (with 0.44 of a layer, against the measured 0.5), and the mean absolute error was 0.18 eV (20% of the mean size) in rev-vdW-DF2, 0.33 (37%) in r²SCAN+rVV10, 0.18 (21%) in optB88-vdW and 0.27 (30%) in RPBE. These are too few for a pass.", "A lower arrangement may exist. A fragment that is no step's reactant has seldom had such a start.", "Of 161 random states and tops on covered faces, a search twice as long from another seed found one lower by over 0.1 eV for 29 (18%), by 1.12 eV at most, and only a higher one for 25. It found one for 1 of the 2 that had none.", "In 14 random cases with no spin in the narrower cells, VASP's r²SCAN+rVV10 gave the saddles' heights over their two ends within 0.008 eV of this program's on average (1.0% of their mean size), and 0.04 eV at worst."], "search": "The learned potential PET-MAD relaxed 56 starts, and then 48 changes to the lowest. The starts brought the free molecule down onto the layer or into a hole in it, or took its poses from the clean face, so a lower form may lie behind a barrier. Some were set aside, as two spectators came within bonding distance (1 start). Another learned potential relaxed the lowest again. DFT relaxed 5 of the proposed structures.", "reaction": "RuCp2(g) → RuCp2*", "its_energy_eV": {"covered": {"rev-vdW-DF2": -0.84, "r²SCAN+rVV10": -1.04, "optB88-vdW": -1.03, "RPBE": 0.38, "range": "1.42 eV, 173% of their mean size (0.20 eV without RPBE)", "signs": "differ, but only by RPBE's"}, "clean": {"rev-vdW-DF2": -3.41, "r²SCAN+rVV10": -3.79, "optB88-vdW": -3.29, "RPBE": -0.59}}, "rise_from_the_clean_face_eV": {"rev-vdW-DF2": 2.57, "r²SCAN+rVV10": 2.74, "optB88-vdW": 2.26, "RPBE": 0.97, "range": "1.77 eV, 83% of their mean size (0.48 eV without RPBE)", "signs": "agree"}, "in_rev-vdW-DF2": {"bonded": "it lies clear of the slab", "bonded_on_the_clean_face": "Ru to 5 Ru; C to 1 Ru (×6)", "bonds_to_the_slab_Å": "none, and the nearest contact is 2.95 Å", "own_bonds_Å": {"Ru1–C2": 2.19, "Ru1–C4": 2.19, "C2–C4": 1.44, "Ru1–C6": 2.18, "C4–C6": 1.43, "Ru1–C8": 2.19, "C6–C8": 1.43, "Ru1–C10": 2.19, "C2–C10": 1.44, "C8–C10": 1.43, "Ru1–C12": 2.18, "Ru1–C14": 2.19, "C12–C14": 1.43, "Ru1–C16": 2.19, "C14–C16": 1.43, "Ru1–C18": 2.19, "C16–C18": 1.44, "Ru1–C20": 2.19, "C12–C20": 1.43, "C18–C20": 1.44}, "bader_charge_e": -0.04, "bader_charges_e": {"Ru1": 0.6, "C2": -0.14, "C4": -0.12, "C6": -0.1, "C8": -0.1, "C10": -0.12, "C12": -0.1, "C14": -0.1, "C16": -0.12, "C18": -0.14, "C20": -0.12}, "work_function_eV": {"the_layer_alone": 3.31, "with_it": 3.14}, "wavenumbers_cm-1": "27 37 44 49 67 94 109 150 161 326 383 383 387 443 446 579 579 585 587 789 792 795 798 803 806 821 825 828 835 865 869 875 880 985 993 995 1004 1038 1046 1054 1062 1092 1095 1247 1248 1330 1332 1350 1353 1396 1396 1398 1399 3055 3058 3076 3086 3122 3124 3134 3134 3146 3147", "to_the_nearest_spectators_Å": ["H3–H(l) 2.16", "H19–H(l) 2.16", "H17–H(l) 2.24"], "structure_Å": "Ru1 0.00 0.00 4.04; C2 0.58 -1.79 2.91; H3 0.26 -1.99 1.89; C4 1.76 -1.08 3.32; H5 2.51 -0.64 2.66; C6 1.78 -1.04 4.75; H7 2.55 -0.58 5.37; C8 0.61 -1.73 5.23; H9 0.34 -1.87 6.28; C10 -0.13 -2.18 4.10; H11 -1.06 -2.74 4.13; C12 -0.02 2.05 4.79; H13 0.75 2.48 5.43; C14 -1.21 1.38 5.23; H15 -1.50 1.20 6.26; C16 -1.95 0.98 4.07; H17 -2.90 0.45 4.08; C18 -1.23 1.42 2.91; H19 -1.55 1.26 1.88; C20 -0.03 2.08 3.35; H21 0.74 2.51 2.72; H(l) 2.18 -1.99 0.89; H(l) -0.44 2.84 0.89; H(l) -4.07 0.88 2.21"}, "notes": ["RuCp2* is bound differently on the clean face (Ru to 5 Ru; C to 1 Ru (×6)), so the two faces' values are of unlike states."], "doubts": ["Some of these results are doubtful; see the notes after them."], "notes_on_the_results": {"doubts": ["In rev-vdW-DF2 1 of 2 starts of RuCp2* on the clean face didn't stay as they were. The lowest of those became Ru(Cp)* + (Cp)*, 1.53 eV below the given state, which may be short-lived."]}, "run_times": ["a search for a fragment's layers with the learned potential PET-MAD (170 atoms): 4,888 s on 16 vCPUs (AMD EPYC).", "anneals by molecular dynamics, and relaxations with a learned potential, and not DFT (130 atoms): 36 s on one shared H100.", "relaxations with a learned potential, and not DFT, 2 runs (130 to 151 atoms): 1 to 2 s each on one shared H100.", "rev-vdW-DF2 relaxation of a slab in our DFT code, 9 runs (130 to 151 atoms): 143 to 2,627 s each on 16 vCPUs (AMD EPYC, Intel Xeon).", "rev-vdW-DF2 single point on a slab in our DFT code, with a search for lower electronic states, 5 runs (130 to 151 atoms): 102 to 1,501 s each on 16 vCPUs (AMD EPYC, Intel Xeon).", "a search for a fragment's poses with the learned potential PET-MAD (121 atoms): 1,152 s on 16 vCPUs (AMD EPYC).", "a search for a fragment's poses among spectators with the learned potential PET-MAD (151 atoms): 1,254 s on 16 vCPUs (AMD EPYC).", "r²SCAN+rVV10 single point on a slab in our DFT code, with a search for lower electronic states, 3 runs (130 to 151 atoms): 384 to 470 s each on 16 vCPUs (AMD EPYC).", "optB88-vdW single point on a slab in our DFT code, with a search for lower electronic states, 3 runs (130 to 151 atoms): 90 to 128 s each on 16 vCPUs (AMD EPYC, Intel Xeon).", "RPBE single point on a slab in our DFT code, with a search for lower electronic states, 3 runs (130 to 151 atoms): 77 to 165 s each on 16 vCPUs (AMD EPYC, Intel Xeon).", "rev-vdW-DF2 force constants of an adsorbate by finite differences in our DFT code, 4 runs (151 atoms): 1,435 to 2,626 s each on 16 vCPUs (AMD EPYC, Intel Xeon).", "rev-vdW-DF2 relaxation with a molecule's height held in our DFT code, with the learned potential PET-MAD choosing the steps (151 atoms): 1,376 s on 16 vCPUs (Intel Xeon)."]}